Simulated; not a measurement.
{"formula": "Ba2V4Te3O18", "space_group": "C2/c", "property": "the gap and the moments in a hybrid functional", "method": {"name": "a hybrid functional, starting from the crystal as relaxed in r²SCAN", "program": "dft", "settings": {"hybrid": "PBE0"}, "run_in": "PBE0", "as_run": ["The DFT code calculated the crystal as relaxed in r²SCAN, with no atom moved, in PBE0, which has 25% exact exchange at every range, with the rest of exchange and correlation from PBE."], "in_general": "Bands and any moments are made self-consistent in the hybrid from the ground state's magnetic order, with atoms held and without spin–orbit coupling. The less a crystal screens, the more exact exchange it needs. In our tests against 125 nonmagnetic solids' measured gaps, HSE06 was mostly nearer where PBE0 gave under 5 eV, which averaged 0.5 too wide. PBE0 was nearer above. Beyond 6.5 eV both fell short. The DFT code gives the levels and the moments, and our own scripts find the band edges among them."}, "notes": ["The DFT code calculated the crystal as relaxed in r²SCAN, with no atom moved, in PBE0, which has 25% exact exchange at every range, with the rest of exchange and correlation from PBE."], "structure": {"cell": {"a": 19.897, "b": 5.672, "c": 14.824, "beta": 99.09}, "sites": [["Ba", "8f", 0.1648, 0.0761, 0.2937], ["V", "8f", 0.0169, 0.1014, 0.101], ["V", "8f", 0.2264, 0.0269, 0.0881], ["Te", "4e", 0, 0.635, 0.25], ["Te", "8f", 0.1102, 0.3965, 0.9681], ["O", "8f", 0.0264, 0.1814, 0.9822], ["O", "8f", 0.0442, 0.1438, 0.6848], ["O", "8f", 0.054, 0.2205, 0.3764], ["O", "8f", 0.0793, 0.278, 0.1483], ["O", "8f", 0.0909, 0.3157, 0.843], ["O", "8f", 0.167, 0.1209, 0.9872], ["O", "8f", 0.1962, 0.1863, 0.6443], ["O", "8f", 0.1942, 0.4258, 0.4359], ["O", "8f", 0.2371, 0.252, 0.1593]], "relaxed_in": "r²SCAN", "starting_structure": "a measured one from the Crystallography Open Database"}, "values": {"band_gap_by_PBE0_in_eV": 4.94}, "notes_on_the_results": {"notes": ["Band gap (PBE0): 4.94 eV, indirect, from the zone-boundary point k = (0.5, 0.5, 0) to a point near k = (0, 0.14, 0). The least direct gap is 4.99 eV, at the zone-boundary point k = (0.5, 0.5, 0). r²SCAN's own gap is 3.20 eV, and its least direct gap is 3.23 eV. Here k is in the reciprocal axes of the conventional cell."]}, "run_times": {"this_calculation": ["PBE0 single point with band energies (54 atoms, 10 k-points, bands at 5 k-points): 84 s on 32 vCPUs (AMD EPYC)."]}}